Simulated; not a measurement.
{"formula": "SrMoN3", "space_group": "P1", "property": "point defect", "of": {"defect": "C on N's site", "site": ["N", "1a", 0.6517, 0.3822, 0.6819]}, "method": {"name": "HSE06 supercell at one k-point, with the atoms held where r²SCAN left them after a search in PBEsol, and corrected for its size", "program": "VASP 6.6.1, with our DFT code for the band gap and the permittivities, and pydefect 0.10.1 for the correction"}, "notes": ["Only the nearest neighbours are listed, so longer bonds may be left out."], "caution": "Some of these results are doubtful; see the notes after them.", "values": {"host_band_gap_eV": 1.42, "stable_charges": null, "transition_levels": [{"charges": "+3/+1", "above_valence_band_eV": null, "below_conduction_band_eV": null}, {"charges": "+1/0", "above_valence_band_eV": null, "below_conduction_band_eV": null}]}, "structure": {"cell": {"a": 3.665, "b": 6.319, "c": 6.616, "alpha": 109.94, "beta": 96.42, "gamma": 90.7}, "sites": [["Sr", "1a", 0, 0, 0], ["Sr", "1a", 0.0637, 0.5366, 0.4672], ["Mo", "1a", 0.4763, 0.5125, 0.984], ["Mo", "1a", 0.5392, 0.037, 0.4802], ["N", "1a", 0.0642, 0.1056, 0.4229], ["N", "1a", 0.5127, 0.337, 0.1422], ["N", "1a", 0.5221, 0.8096, 0.1673], ["N", "1a", 0.5531, 0.8701, 0.6455], ["N", "1a", 0.6517, 0.3822, 0.6819], ["N", "1a", 0.9462, 0.4907, 0.8427]], "relaxed_in": "r²SCAN", "starting_structure": "a calculated one from the Alexandria database"}, "ground_state": {"method": "r²SCAN", "program": "our DFT code", "energy_above_hull_meV_per_atom": 54, "magnetic_order": "none"}, "notes_on_the_results": {"notes": ["Charges from +3 to −1 were calculated, in a supercell of 60 atoms whose images lie 9.7 Å apart. There, at one mean-value k-point, away from Γ, VASP relaxed 16 defect structures with PBEsol, and then, with r²SCAN, the best at each charge that the defect held. A relaxation stops, often at its first step in the second functional, once it is predicted to gain under 4 meV more in the first or 8 meV in the second, and that gain is counted. One that runs out of steps may have up to 50 meV left. The size correction (after Kumagai and Oba) uses a static permittivity of 13 to 22 by axis. Of three sites it is on the one that is lowest at a charge of −1, by 1.55 and 1.79 eV in PBEsol. Its other charges were started only there, and on another site its levels may differ. Of the six sites that N has, only three were calculated.", "VASP then ran HSE06 on four of the defect's structures and on the perfect cell, with the atoms held. Those are the states that were stable in r²SCAN or might become so, and the hybrid hasn't tested any other charge. The valence-band top is the perfect cell's highest level, moved by r²SCAN's step from its k-point to the true top, and the gap of 1.4 eV is HSE06's by our DFT code.", "A carrier is widely spread in the hybrid. In so small a cell its exchange with itself and the size correction then make its level too deep, so that isn't settled.", "As the Fermi level rises through the gap, the defect's charge seems to go from +3 to +1, then 0. (+3/+1) isn't settled: at a charge of +2, its electron might trap itself in so polar a crystal, and no distortion that would trap it was calculated. Whatever that state's energy, the charges +3 and +1 cross 0.82 eV above the valence-band top and 0.60 eV below the conduction-band bottom. The charge of +1 may not be stable at all, since the state at a charge of +2 may lie lower. (+1/0) isn't settled, and came out 1.30 eV above the valence-band top and 0.13 eV below the conduction-band bottom. No negative state was found to be stable in the gap (though −1 misses by under 0.01 eV).", "Counting from the valence-band top, the study from r²SCAN's energies, in the same gap, has (+3/+1) unsettled at 0.96 eV; (+1/0) not settled. Not all of that study's levels are settled.", "At a charge of 0, with one unpaired electron, it has 2 N at 1.32 Å, where N had 1 N at 1.41 Å, and lies 1.0 Å off the site. At a charge of +1, it has 2 N at 1.32 Å, where N had 1 N at 1.41 Å, and lies 1.0 Å off the site. At a charge of +3, it has 2 N at 1.32 Å, where N had 1 N at 1.41 Å, and lies 1.0 Å off the site.", "At a charge of −1, HSE06 leaves a force of 1.0 eV/Å, net of any in the perfect cell, on an atom of a localised state that misses being stable by 0.00 eV, so that state might gain up to some tenths of an eV by relaxing. At a charge of 0 a carrier has a wide orbital, which in so small a cell gains up to 0.15 eV too much by exchange with itself, so it may be bound that much less.", "Not every starting structure settled in the search for a distortion that traps an electron at a charge of +1, so a lower state at a charge of 0 may have been missed.", "The remaining notes are on the crystal's structure and ground state.", "Learned potentials relaxed some other structures of this formula and put them higher, and DFT didn't calculate them, so one may still be lower.", "At its size, the gap in r²SCAN is typically 20 to 40% too narrow, by our tests, and can be under half the real one."], "on_the_method": {"known_error": "Only two deep acceptors' levels were checked, which were 0.06 and 0.13 eV deeper than measured."}}, "run_times": {"this_property": ["Our DFT code, r²SCAN single point (10 atoms, 60 k-points): 8 s on 4 vCPUs (AMD EPYC).", "Our DFT code, HSE06 single point with band energies (10 atoms, 128 k-points, bands at 4 k-points): 2.5 min on 16 vCPUs (AMD EPYC).", "Our DFT code, r²SCAN single point with band energies (10 atoms, 128 k-points, bands at 4 k-points): 14 s on 4 vCPUs (AMD EPYC).", "Our DFT code, r²SCAN DFPT Γ-point phonons, permittivity and Born charges with their ground state (10 atoms, 180 k-points, further k-points of its own for the field's response): 71 s on 16 vCPUs (AMD EPYC).", "pydefect, finite-size charge corrections, 21 runs: 1 to 3 s each on 4 vCPUs, summing to 49 s.", "Its runs, timed or not, include those on the perfect crystal, and the semilocal search for the defect's structures."]}}